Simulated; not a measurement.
{"fragment": "CHC", "formula": "C2H", "face": "W(110)", "about": "Part of a network of reactions for the thermal atomic layer deposition of W on itself. The slab was cut from the crystal at rev-vdW-DF2's lattice (a = 3.172 Å), and is 6.7 Å thick, with its lowest 50% of atoms held. In rev-vdW-DF2's tests of this slab with Cl, CO and an adatom, a finer k-mesh than the energies' moved an energy of adsorption by up to 0.04 eV (2.1%), a wider cell (where the site was the same) by 0.010 eV (0.5%), and more held layers by 0.02 eV (0.8%), where the percentages are of those energies' mean size.", "method": "Plane-wave PAW DFT. rev-vdW-DF2 made the structures and vibrations, from starts that learned potentials proposed, and r²SCAN+rVV10, optB88-vdW and RPBE are single points on those structures. optB88-vdW is close kin to rev-vdW-DF2, so their agreement shows little, and RPBE has no dispersion, so it binds large fragments too weakly. A star marks what is adsorbed. Each fragment is alone in its cell on a clean face, where a film that grows is crowded and rough. Energies are electronic, with no zero-point energy unless they say so. The slab is W64, with its lowest 32 atoms held, in a cell of 1.14 nm² by 22.5 Å, with a dipole correction. Its k-mesh is 3×3 for structures and 3×3 for energies, which are extrapolated from a Gaussian smearing of 0.2 eV. Each energy had a search for lower electronic states. rev-vdW-DF2's also tested for a magnet, and the other methods have spin only where it found one. Free molecules and solids were relaxed in rev-vdW-DF2 too, in cells and meshes of their own, and each method has one cutoff for them and the slab. Atoms count as bonded within 1.22 times the sum of their covalent radii plus 0.1 Å, and hollows of different stacking aren't told apart. Wavenumbers are with the slab held still, so by the reduced mass the stretch of a bond to one of its atoms is too low, by up to about half where that atom is much the lighter.", "search": "The learned potential PET-MAD relaxed 40 starts, which were made by docking it at random sites. It then tried 16 changes to the lowest. Another learned potential relaxed 96 more starts. DFT relaxed 2 of the proposed structures.", "known_errors": ["Against 9 binding energies of H, O and small molecules on Ru, Rh and Ir, derived from measurements, the mean absolute error was 0.33 eV (29% of the mean size) in rev-vdW-DF2, 0.49 (43%) in r²SCAN+rVV10, 0.33 (29%) in optB88-vdW and 0.29 (25%) in RPBE. In rev-vdW-DF2, all of them were too strong. RPBE's error is mostly that of NH₃ and two alkanes, which it binds too weakly or not at all. In rev-vdW-DF2, 7 differences between them of over 0.2 eV (0.61 on average) were 25% off, and 100% had the right sign. So rev-vdW-DF2 missed our pass mark (0.2 eV and 25%, with differences under 50% off and 85% right in sign). Trends between faces are barely tested. No measured case had a halogen, a precursor or a large ligand, or was on Mo or a compound.", "A random 75 early fragments were searched again, about three times as hard and from another seed. In rev-vdW-DF2 that found a state over 0.1 eV lower (3% of a mean formation energy) in 6 of them, by at most 0.8 eV. The larger ones among them had had about 50 to 65 starts on PET-MAD, where later ones have 112."], "formation_energy_eV": {"reaction": "2 CH4(g) → CHC* + 3.5 H2(g)", "rev-vdW-DF2": 0.7, "r²SCAN+rVV10": 0.68, "optB88-vdW": 0.81, "RPBE": 1.34, "range": "0.66 eV, 75% of their mean size (0.13 eV without RPBE)", "signs": "agree"}, "in_rev-vdW-DF2": {"bonded": "C to 3 W (×2)", "bonds_to_the_slab_Å": {"C1–W(s)": [2.01, 2.19, 2.19], "C2–W(s)": [2.19, 2.31, 2.31]}, "own_bonds_Å": {"C1–C2": 1.41, "C2–H3": 1.1}, "bader_charge_e": -1.44, "bader_charges_e": {"C1": -0.89, "C2": -0.63, "H3": 0.08}, "work_function_eV": {"clean": 5.02, "with_it": 4.9}, "d_band_centre_of_the_bonded_atoms_when_clean_eV": 0.0, "largest_move_of_a_slab_atom_Å": 0.12, "wavenumbers_cm-1": "337 372 456 471 535 762 967 1219 2948", "poses_and_their_eV_above_it_on_the_structures_mesh": [["C to 3 W (×2)", 0.0], ["C to 3 W (×2)", 0.57]], "structure_Å": "C1 0.00 0.00 1.32; C2 1.14 -0.80 1.55; H3 1.48 -1.05 2.57; W(s) -0.34 -1.74 0.03; W(s) -1.30 0.92 0.10; W(s) 1.53 0.90 0.03; W(s) 2.45 -1.73 0.05"}, "run_times": ["a search for a fragment's poses with the learned potential PET-MAD (67 atoms): 76 s on 16 vCPUs (AMD EPYC).", "relaxations with a learned potential, and not DFT (67 atoms): 3 s on one shared H100.", "rev-vdW-DF2 relaxation of a slab, 3 runs (64 to 67 atoms): 78 to 506 s each on 16 vCPUs (Intel Xeon).", "rev-vdW-DF2 single point on a slab, with a search for lower electronic states, 3 runs (64 to 67 atoms): 35 to 337 s each on 16 vCPUs (AMD EPYC).", "r²SCAN+rVV10 single point on a slab, with a search for lower electronic states, 2 runs (64 to 67 atoms): 196 to 299 s each on 16 vCPUs (Intel Xeon).", "optB88-vdW single point on a slab, with a search for lower electronic states, 2 runs (64 to 67 atoms): 75 to 109 s each on 16 vCPUs (AMD EPYC).", "RPBE single point on a slab, with a search for lower electronic states, 2 runs (64 to 67 atoms): 36 to 37 s each on 16 vCPUs (AMD EPYC).", "rev-vdW-DF2 force constants of an adsorbate by finite differences in the DFT code (67 atoms): 934 s on 16 vCPUs (Intel Xeon)."]}